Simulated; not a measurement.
{"formula": "BaSmFe2O5", "space_group": "P4/mmm", "property": "magnetic ground state among collinear orders", "method": {"name": "r²SCAN+U (U = 2.5 eV on Fe)", "program": "our DFT code", "known_error": "On oxides and halides with a U in our tests, it told rightly whether a magnet has a net moment or is an antiferromagnet in 158 of 184, missed measured ordered moments by 0.3 μB on average, and gave an order to 10 of 11 that really have none. Its competing phases and elements may have used one too. Put on one zero, their energies agreed within 0.13 meV per atom in nine of ten, but about one magnetic run in fifty ended in another state."}, "notes": ["The moments are spins alone, and a site's is that within a sphere whose radius is about 0.4 of its atom's shortest bond.", "Sm is calculated as trivalent, with its 4f electrons held in the core, so their moment and levels are left out. Its PAW file is pslibrary's, regenerated with an added f projector that was set by agreement with VASP.", "Sm's empty 4f level may really lie below the conduction band, and narrow the gap.", "In our tests on oxides, the gap in r²SCAN with a U missed measured ones by 0.5 eV on average, and was about as often too wide as too narrow."], "caution": "Some of these results are doubtful; see the notes after them.", "values": {"magnetic_order_without_4f_moments": "antiferromagnetic", "kind_of_order_is_decided_in_this_method": true, "net_moment_without_4f_moments_μB_per_formula_unit": 0.0, "site_moments_without_4f_moments_μB": {"Fe": [3.69, -3.69]}, "list_of_orders": [{"order": "the ground state's order (spins opposed in none of the Fe–Fe pairs at 3.54 Å, all at 3.97 Å and all at 4.03 Å)", "energy_meV_per_magnetic_atom": -118}, {"order": "spins opposed in none of the Fe–Fe pairs at 3.54 Å, all at 3.97 Å and none at 4.03 Å", "energy_meV_per_magnetic_atom": -112}, {"order": "spins opposed in all of the Fe–Fe pairs at 3.54 Å, all at 3.97 Å and none at 4.03 Å", "energy_meV_per_magnetic_atom": -85}, {"order": "spins opposed in none of the Fe–Fe pairs at 3.54 Å, half at 3.97 Å and none at 4.03 Å", "energy_meV_per_magnetic_atom": -68}, {"order": "parallel spins", "energy_meV_per_magnetic_atom": 0}]}, "structure": {"cell": {"a": 3.957, "c": 7.528}, "sites": [["Ba", "1a", 0, 0, 0], ["Sm", "1b", 0, 0, 0.5], ["Fe", "2h", 0.5, 0.5, 0.268], ["O", "1c", 0.5, 0.5, 0], ["O", "4i", 0, 0.5, 0.3057]], "relaxed_in": "r²SCAN+U (U = 2.5 eV on Fe)", "starting_structure": "a calculated one from the Open Quantum Materials Database"}, "ground_state": {"method": "r²SCAN+U", "program": "our DFT code", "energy_above_hull_meV_per_atom": 24}, "notes_on_the_results": {"notes": ["By their coarse meshes of k-points, the list's energies can be several meV off.", "The crystal's relaxation began in space group Pmmm with 9 atoms in the primitive cell, and ended within 0.03 Å of the higher symmetry of space group P4/mmm.", "Another structure of this formula, one built by analogy with a form of BaDyFe₂O₅, in space group Pmma, lies 16 meV per atom below the crystal.", "The lowest calculated mixture of competing phases rests on the fitted energy of Fe, with which that metal's compounds are usually off by 0.1 eV for each of its atoms, and seldom by over 0.3. Alloys and other metal-rich compounds of Fe are left out in r²SCAN+U, and one of them might lower the mixture.", "Spins are parallel out to 3.49 Å, and opposed in all of the Fe–Fe pairs at 3.96 Å and in all at 4.04 Å. The spins form (111) layers 1.2 to 1.4 Å apart, two up and two down. The pairs that O bridges at over 140° are Fe–O–Fe at 3.96 Å (164°) and 4.04 Å (180°), all opposed.", "This is the lowest state found from 13 collinear starts. The list's distances and energies, per Fe, are from rougher runs with fewer k-points, on the structure relaxed from parallel spins. With the two compared states relaxed and with the full k-points, this state lies 123 meV per Fe below parallel spins. The list leaves out further states, from −63 up. In the list, the states at −112, −68 and 0 are metals."]}}